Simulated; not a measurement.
{"fragment": "CH3CHCH", "formula": "C3H5", "face": "θ-CuAl₂(001)", "about": "Part of a network of reactions for the thermal atomic layer deposition of CuAl2 on itself. The slab was cut from the crystal at rev-vdW-DF2's lattice (a = 6.044, c = 4.870 Å), and is 7.1 Å thick, with its lowest 55% of atoms held and Al outermost. In rev-vdW-DF2 it had the lowest surface energy of 29 endings of 9 low-index faces that aren't polar, each in its smallest cell, at chemical potentials midway between those of the film's equilibria with its two neighbouring solids. In rev-vdW-DF2's tests of this slab with Cl, CO and an adatom, a finer k-mesh than the energies' moved an energy of adsorption by up to 0.07 eV (5.8%), a wider cell (where the site was the same) by 0.02 eV (1.8%), and more held layers by 0.10 eV (8.0%), where the percentages are of those energies' mean size. The film is taken to be this form of the crystal, though it may grow in another, or be amorphous.", "method": "Plane-wave PAW DFT. rev-vdW-DF2 made the structures and vibrations, from starts that learned potentials proposed, and r²SCAN+rVV10, optB88-vdW and RPBE are single points on those structures. optB88-vdW is close kin to rev-vdW-DF2, so their agreement shows little, and RPBE has no dispersion, so it binds large fragments too weakly. A star marks what is adsorbed. Each fragment is alone in its cell on a clean face, where a film that grows is crowded and rough. Energies are electronic, with no zero-point energy unless they say so. The slab is Al64Cu24, with its lowest 48 atoms held, in a cell of 1.46 nm² by 25 Å, with a dipole correction. Its k-mesh is 3×3 for structures and 3×3 for energies, which are extrapolated from a Gaussian smearing of 0.2 eV. Each energy had a search for lower electronic states. rev-vdW-DF2's also tested for a magnet, and the other methods have spin only where it found one. Free molecules and solids were relaxed in rev-vdW-DF2 too, in cells and meshes of their own, and each method has one cutoff for them and the slab. Atoms count as bonded within 1.22 times the sum of their covalent radii plus 0.1 Å, and hollows of different stacking aren't told apart. Wavenumbers are with the slab held still, so by the reduced mass the stretch of a bond to one of its atoms is too low, by up to about half where that atom is much the lighter.", "search": "The learned potential PET-MAD relaxed 112 starts, which were made by docking it at random sites. It then tried 64 changes to the lowest. Another learned potential relaxed 144 more starts. DFT relaxed 3 of the proposed structures.", "known_errors": ["Against 9 binding energies of H, O and small molecules on Ru, Rh and Ir, derived from measurements, the mean absolute error was 0.33 eV (29% of the mean size) in rev-vdW-DF2, 0.49 (43%) in r²SCAN+rVV10, 0.33 (29%) in optB88-vdW and 0.29 (25%) in RPBE. In rev-vdW-DF2, all of them were too strong. RPBE's error is mostly that of NH₃ and two alkanes, which it binds too weakly or not at all. In rev-vdW-DF2, 7 differences between them of over 0.2 eV (0.61 on average) were 25% off, and 100% had the right sign. So rev-vdW-DF2 missed our pass mark (0.2 eV and 25%, with differences under 50% off and 85% right in sign). Trends between faces are barely tested. No measured case had a halogen, a precursor or a large ligand, or was on Mo or a compound.", "A random 75 early fragments were searched again, about three times as hard and from another seed. In rev-vdW-DF2 that found a state over 0.1 eV lower (3% of a mean formation energy) in 6 of them, by at most 0.8 eV. The larger ones among them had had about 50 to 65 starts on PET-MAD, where later ones have 112."], "formation_energy_eV": {"reaction": "3 CH4(g) → CH3CHCH* + 3.5 H2(g)", "rev-vdW-DF2": 1.89, "r²SCAN+rVV10": 2.13, "optB88-vdW": 1.78, "RPBE": 2.76, "range": "0.98 eV, 46% of their mean size (0.35 eV without RPBE)", "signs": "agree"}, "in_rev-vdW-DF2": {"bonded": "C to 2 Al; C to 1 Al", "bonds_to_the_slab_Å": {"C1–Al(s)": [2.0, 2.0], "C3–Al(s)": [2.03]}, "own_bonds_Å": {"C1–H2": 1.11, "C1–C3": 1.54, "C3–H4": 1.11, "C3–C5": 1.53, "C5–H6": 1.11, "C5–H7": 1.1, "C5–H8": 1.11}, "bader_charge_e": -2.0, "bader_charges_e": {"C1": -1.35, "H2": -0.01, "C3": -0.56, "H4": -0.03, "C5": 0.02, "H6": -0.04, "H7": -0.02, "H8": -0.01}, "work_function_eV": {"clean": 4.06, "with_it": 4.11}, "largest_move_of_a_slab_atom_Å": 0.38, "poses_and_their_eV_above_it_on_the_structures_mesh": [["C to 2 Al; C to 1 Al", 0.0], ["C to 2 Al; C to 1 Al", 0.28], ["C to 2 Al; C to 1 Al", 0.29]], "structure_Å": "C1 0.00 0.00 1.44; H2 0.56 0.57 2.22; C3 -1.01 -1.01 2.01; H4 -0.49 -1.85 2.51; C5 -2.00 -0.39 2.99; H6 -2.61 0.40 2.50; H7 -2.70 -1.14 3.41; H8 -1.48 0.09 3.84; Al(s) 1.21 -0.84 0.10; Al(s) -0.87 1.23 0.12; Al(s) -1.85 -1.83 0.35"}, "run_times": ["a search for a fragment's poses with the learned potential PET-MAD (96 atoms): 474 s on 16 vCPUs (AMD EPYC).", "relaxations with a learned potential, and not DFT (96 atoms): 8 s on one shared H100.", "rev-vdW-DF2 relaxation of a slab, 4 runs (88 to 96 atoms): 45 to 144 s each on 16 vCPUs (AMD EPYC).", "rev-vdW-DF2 single point on a slab, with a search for lower electronic states, 3 runs (88 to 96 atoms): 29 to 247 s each on 16 vCPUs (AMD EPYC).", "r²SCAN+rVV10 single point on a slab, with a search for lower electronic states, 2 runs (88 to 96 atoms): 112 to 139 s each on 16 vCPUs (AMD EPYC).", "optB88-vdW single point on a slab, with a search for lower electronic states, 2 runs (88 to 96 atoms): 32 to 76 s each on 16 vCPUs (AMD EPYC).", "RPBE single point on a slab, with a search for lower electronic states, 2 runs (88 to 96 atoms): 34 to 63 s each on 16 vCPUs (AMD EPYC).", "rev-vdW-DF2 force constants of an adsorbate by finite differences in the DFT code, 2 runs (96 atoms): 681 to 795 s each on 16 vCPUs (AMD EPYC)."]}